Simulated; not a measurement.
{"formula": "RbK2TcO4", "space_group": "I-42m", "property": "orbital make-up of the electronic states", "method": {"name": "r²SCAN, with Löwdin's projections of the states", "program": "our DFT code", "known_error": "In our tests on 61 crystals, our DFT code and VASP agreed within 0.05 eV on a centre and 1 point on a share nine times in ten, but another choice of orbitals often changes a share by 10 to 60% of itself, and typically moves a centre by 0.1 eV, or by 0.3 for an early metal's d and 0.7 for a metal's p."}, "notes": ["Our DFT code projects the states on free atoms' orbitals, made orthogonal by Löwdin's method, and our own script averages over energy, so counts and shares are approximate.", "A shell's centre is the mean energy of the middle 80% of its filled states, over all its element's atoms, and its marks are the means around their 10% and 90% points. Its count includes its share of the bonds, so a formally empty shell has one too.", "What a shell has below the lowest energy that is counted, as in the 2s bands of N, O and F, is left out, so its count can be short.", "Energies are from the valence-band top, and states are counted down to −12 eV, or −17 for Rb 4p and K 3p. A shell may have gaps between its marks, so its centre is a mean and needn't be a level. Weight in a distant band can pull a mark far out, and the centre too.", "The shares of the highest filled and the lowest empty state are means over any states that are degenerate with them. Those within 0.3 eV can differ, since a flatter band nearby can outweigh that state.", "The rest of the states lies in shells that aren't named, such as most elements' outer s, or in no orbital, as between the atoms. Most metals' empty p shells aren't projected on, so their neighbours' counts and shares take in part of that weight.", "These states are calculated without spin–orbit coupling, which would split Rb 4p."], "structure": {"cell": {"a": 6.339, "c": 7.641}, "sites": [["Rb", "2a", 0, 0, 0], ["K", "4d", 0, 0.5, 0.25], ["Tc", "2b", 0, 0, 0.5], ["O", "8i", 0.1903, 0.1903, 0.4208]], "relaxed_in": "r²SCAN", "starting_structure": "a calculated one from the Alexandria database"}, "values": {"filled_shells": {"Rb 4p": {"electrons_per_atom": 5.9, "centre_eV": -11.85, "lower_mark_eV": -11.9, "upper_mark_eV": -11.8}, "K 3p": {"electrons_per_atom": 5.9, "centre_eV": -14.07, "lower_mark_eV": -14.2, "upper_mark_eV": -14.0}, "Tc 4d": {"electrons_per_atom": 4.7, "centre_eV": -4.89, "lower_mark_eV": -6.4, "upper_mark_eV": -0.1}, "O 2p": {"electrons_per_atom": 4.9, "centre_eV": -4.01, "lower_mark_eV": -6.1, "upper_mark_eV": -2.5}}, "shares_within_0.3_eV_of_the_valence_band_top_percent": {"Tc 4d": 48, "O 2p": 33, "the rest": 19}, "shares_within_0.3_eV_of_the_conduction_band_bottom_percent": {"Tc 4d": 55, "O 2p": 35, "the rest": 10}, "shares_of_the_highest_filled_state_percent": {"Tc 4d": 42, "O 2p": 34, "the rest": 25}, "shares_of_the_lowest_empty_state_percent": {"Tc 4d": 55, "O 2p": 29, "the rest": 17}}, "ground_state": {"method": "r²SCAN", "program": "our DFT code", "energy_above_hull_meV_per_atom": 10, "magnetic_order": "none"}, "notes_on_the_results": {"notes": ["The highest energy at which Rb 4p holds most of the states is −11.76 eV, and the next band begins 5.15 eV above that. The highest energy at which K 3p holds most of the states is −13.96 eV, and the next band begins 2.00 eV above that.", "The remaining notes are on the crystal's structure and ground state.", "At its size, the gap in r²SCAN is typically 20 to 40% too narrow, by our tests, and can be under half the real one."]}, "run_times": {"this_property": ["Our DFT code, r²SCAN single point with density of states (8 atoms, 7×7×7 k-mesh, 13×13×13 k-mesh for the density of states): 32 s on 16 vCPUs (Intel Xeon)."]}}